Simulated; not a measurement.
{"title": "First ligand exchange, on TiN(111), with a full layer of NH in the places of the next N: SiCl₄ binds at N–H and loses Cl as HCl", "sort": "first ligand exchange", "process": "Steps of this sort occur in a precursor's half-cycle of atomic layer deposition. These molecules and this surface are one of many combinations that were calculated for comparison, and need not be a working process.", "equation": "N–H* + SiCl₄ → N–SiCl₃* + HCl", "notation": "A star marks what is bound to the surface.", "surface": "TiN(111), with a full layer of NH in the places of the next N", "molecules": ["SiCl₄, silicon tetrachloride", "HCl, hydrogen chloride"], "series": [{"series": "on several surfaces: SiCl₄ binds at X–H and loses Cl as HCl", "what_changes": "the surface", "here": "TiN(111), with a full layer of NH in the places of the next N"}, {"series": "on TiN(111), with a full layer of NH in the places of the next N: MCl₄ binds at N–H and loses Cl as HCl", "what_changes": "the central atom M", "here": "Si"}, {"series": "on TiN(111), with a full layer of NH in the places of the next N: a precursor of Si binds at N–H and loses Cl as HCl", "what_changes": "the rest of the precursor", "here": "SiCl₄"}], "method": {"slab": "The slab was cut from the bulk crystal, with 7 atomic layers, of which 4 are Ti. The lowest 3 are held at the bulk's places. A held layer of O covers its back. The cell has r²SCAN+rVV10's own lattice constants. The full, ordered layer is an idealised ending. For this record DFT relaxed all but the 48 held atoms of the slab's 120 (Ti₄₈N₄₈H₁₂O₁₂), in a periodic cell of 10.35 by 10.35 Å at 120° (0.93 nm²) that is 27.5 Å high.", "dft": "Plane-wave PAW DFT in our DFT code, with a cutoff of 540 eV (around which the plane waves fade out), a 3×3 mesh of k-points shifted from Γ by 0.5 and 0.5 of a step, Gaussian smearing of 0.2 eV and a dipole correction. Each gas is one molecule in a box, at the same cutoff. Structures were converged on r²SCAN+rVV10's own forces, to 0.03 eV/Å unless a doubt says otherwise, by our optimiser, in which a learned potential only chooses the next point. Each energy is then a single point with a search for lower electronic states, magnetic ones included. The values in rev-vdW-DF2 and RPBE are such single points on r²SCAN+rVV10's structures, and not those methods' own minima or saddles. RPBE has no dispersion term, so can put a state that dispersion binds, as it does a large adsorbed molecule, far too high.", "search": "Paths were searched with the potential PET-MAD (PET-MAD-S 1.6, learned from r²SCAN without spin), with D3(BJ) added. From 6 choices of reacting atoms it relaxed 224 poses with the bonds half made, tried to climb from 33 of them to saddles, and drove the bonds from 20 other starts, and found 35 paths, repeats included. The choices were of these sorts: at an NH bonded to three Ti, with that group's own hydrogen; at an NH bonded to three Ti, with the proton of a neighbour, an NH bonded to three Ti. A second learned potential made 167 further searches for saddles and relaxed 200 poses of the adsorbed gas. 4 of the lowest paths were then tried in DFT. The record gives one that runs downhill from the gas if there is one, and otherwise the lowest, preferring those without side reactions. Each saddle has a negative curvature in DFT, and was followed down on both sides. A lower path, or another reaction altogether, may exist. Any barrier between the gas and the path's start wasn't searched for in DFT.", "zero_point_terms": "They are harmonic, from the vibrations of 10 atoms at and around the reacting bonds, with all the others held. Each is for r²SCAN+rVV10's own states, and needn't suit a method whose value is between others.", "warnings": "The optimiser's points go through the program's interface for dynamics, which can warn of a trajectory's energy whenever the search jumps to an unrelated structure. A real change of electronic state at a given structure shows against its single point, and is then listed as a doubt."}, "known_errors": ["This sort of step missed our check against measurements. Against 4 measured apparent activation energies, of silanes with silica's OH and of water with Al–CH₃, with zero-point terms added, r²SCAN+rVV10 was off by 0.27 eV on average (31% of their mean size), and too low in 2. On the same structures the error was 0.26 eV (30%) in HSE06-D3(BJ), 0.28 eV (33%) in rev-vdW-DF2, 0.48 eV (56%) in RPBE. Of 5 differences over 0.3 eV between those cases, r²SCAN+rVV10 had the right sign in 3, and was off by 0.45 eV (55%) on average. One reference was measured in supercritical CO₂, and one is our slope through two measured rates. No barrier of a metal precursor, or on a nitride, was checked. As a rough test of energies, one molecule's ligand exchanges in r²SCAN+rVV10 released this share of a whole cycle's measured heat, which includes the film's condensation: 72% for Al₂O₃.", "In 97 random steps of this kind, searched with one potential, a second search with twice the tries found a path more than 0.1 eV lower, or one with no barrier, in 16, where barriers averaged 0.9 eV. Three slower ones hadn't ended, and neither search can find a mechanism that wasn't among its routes.", "On our structures, mostly of non-metals, VASP's single points repeated 133 of r²SCAN+rVV10's barriers to 0.008 eV on average (1% of their mean size), and 159 reaction energies to 0.012 eV (1%). A finer k-mesh moved such values by under 0.01 eV on average (under 1%), and by 0.17 eV at most.", "Energies are electronic ones, extrapolated to no smearing, with no zero-point, thermal or entropy terms and no spin–orbit coupling. They hold for this slab and coverage, and the slab's size wasn't varied for this case."], "doubts": ["Some of these results are doubtful; see the notes after them."], "reacting_bonds": {"site_and_mechanism": "at an NH bonded to three Ti, with that group's own hydrogen", "bonds_to_form": ["H98–Cl122", "Si121–N97"], "bonds_to_break": ["N97–H98", "Si121–Cl122"]}, "outcome": "Two saddles were found on the path.", "values": [{"quantity": "barrier", "definition": "The energy of saddle 2 less that of the adsorbed complex. It's the path's largest rise from a minimum to a later saddle. The path itself starts 0.54 eV above the latter, and no barrier between those two was calculated.", "eV": {"r²SCAN+rVV10": 1.2, "rev-vdW-DF2": 1.13, "RPBE": 2.02}, "agreement": "The slab's 2 methods with dispersion span 0.07 eV, or 6% of r²SCAN+rVV10's value.", "zero_point_term_to_add_eV": {"r²SCAN+rVV10": -0.14}}, {"quantity": "saddle's energy from the gas", "definition": "The energy of saddle 2 less that of the reactants apart. It's negative where the saddle lies below the gas's level.", "eV": {"r²SCAN+rVV10": 0.8, "rev-vdW-DF2": 0.78, "RPBE": 2.24}, "agreement": "The slab's 2 methods with dispersion agree on the sign, and span 0.02 eV, or 3% of r²SCAN+rVV10's value. RPBE, without dispersion, has the same sign as r²SCAN+rVV10.", "zero_point_term_to_add_eV": {"r²SCAN+rVV10": -0.13}}, {"quantity": "reverse barrier", "definition": "The energy of saddle 2 less that of the path's end. It's the largest such rise on the way back from the path's end.", "eV": {"r²SCAN+rVV10": 1.68, "rev-vdW-DF2": 1.61, "RPBE": 1.91}, "agreement": "The slab's 2 methods with dispersion span 0.07 eV, or 4% of r²SCAN+rVV10's value.", "zero_point_term_to_add_eV": {"r²SCAN+rVV10": -0.06}}, {"quantity": "largest rise", "definition": "Each method's own largest rise from one state to a later one, between the reactants and the products, among the states that it calculated. In r²SCAN+rVV10 it's from the adsorbed complex to saddle 2.", "eV": {"r²SCAN+rVV10": 1.2, "rev-vdW-DF2": 1.13, "RPBE": 2.24}, "agreement": "The slab's 2 methods with dispersion span 0.07 eV, or 6% of r²SCAN+rVV10's value.", "zero_point_term_to_add_eV": {"r²SCAN+rVV10": -0.14}}, {"quantity": "adsorption energy", "definition": "The energy of the adsorbed complex less that of the reactants apart. It's negative where the gas binds, before it reacts. Only places near the reacting sites were searched.", "eV": {"r²SCAN+rVV10": -0.4, "rev-vdW-DF2": -0.35, "RPBE": 0.23}, "agreement": "The slab's 2 methods with dispersion agree on the sign, and span 0.05 eV, or 13% of r²SCAN+rVV10's value. RPBE, without dispersion, has the opposite sign to r²SCAN+rVV10.", "zero_point_term_to_add_eV": {"r²SCAN+rVV10": 0.01}}, {"quantity": "reaction energy", "definition": "The energy of the products apart less that of the reactants apart. It's negative where the step releases energy. The surface after was relaxed from this path's end, and may not be in its lowest form.", "eV": {"r²SCAN+rVV10": -0.56, "rev-vdW-DF2": -0.53, "RPBE": 0.34}, "agreement": "The slab's 2 methods with dispersion agree on the sign, and span 0.03 eV, or 5% of r²SCAN+rVV10's value. RPBE, without dispersion, has the opposite sign to r²SCAN+rVV10.", "zero_point_term_to_add_eV": {"r²SCAN+rVV10": -0.1}}, {"quantity": "reaction energy to the lowest product found", "definition": "The same equation's energy, to the lowest product of a separate search over sites and conformers, which a learned potential proposed and DFT relaxed. No path to that product was calculated. This case's series take this value. Its route or site, before it relaxed: at an NH bonded to three Ti, with the proton of a neighbour, an NH bonded to three Ti. In it N97 is bonded to Si121, Ti82, Ti79 and Ti83; H98 is bonded to N103; N103 is bonded to H98, Ti84, Ti82 and Ti73; Si121 is bonded to N97, Cl124, Cl123 and Cl125.", "eV": {"r²SCAN+rVV10": -0.65, "rev-vdW-DF2": -0.62, "RPBE": 0.28}, "agreement": "The slab's 2 methods with dispersion agree on the sign, and span 0.03 eV, or 5% of r²SCAN+rVV10's value. RPBE, without dispersion, has the opposite sign to r²SCAN+rVV10."}, {"quantity": "reaction energy before anything leaves", "definition": "The energy of the path's end less that of the reactants apart.", "eV": {"r²SCAN+rVV10": -0.88, "rev-vdW-DF2": -0.82, "RPBE": 0.34}, "agreement": "The slab's 2 methods with dispersion agree on the sign, and span 0.06 eV, or 7% of r²SCAN+rVV10's value. RPBE, without dispersion, has the opposite sign to r²SCAN+rVV10.", "zero_point_term_to_add_eV": {"r²SCAN+rVV10": -0.06}}, {"quantity": "desorption energy of what leaves", "definition": "The energy of the products apart less that of the path's end. It includes the surface's relaxation afterwards, and no barrier to it was searched for.", "eV": {"r²SCAN+rVV10": 0.31, "rev-vdW-DF2": 0.29, "RPBE": 0.01}, "agreement": "The slab's 2 methods with dispersion agree on the sign, and span 0.02 eV, or 6% of r²SCAN+rVV10's value.", "zero_point_term_to_add_eV": {"r²SCAN+rVV10": -0.03}}], "rate_constants": {"about": "log₁₀ of rates in s⁻¹ over one saddle at one site, by harmonic transition-state theory. Each takes its method's energies, and r²SCAN+rVV10's quantum vibrations of the atoms that the zero-point terms cover, with those under 50 cm⁻¹ raised to that. The spread is that of the methods with dispersion. It isn't the whole error, since tunnelling, other paths, anharmonic motion and the other atoms' entropy are left out. None is given where a barrier is too low for the theory, or from a molecule that the method binds by under 3kT. They haven't been checked against measurements, and aren't rates of growth or etching.", "tables": [{"of": "From the gas over saddle 2. It's for a free site and an ideal gas at 1 Torr, and holds while adsorbed molecules mostly desorb again. None is given where they would mostly fill the site.", "rates": [{"celsius": 100, "log10_per_second": {"r²SCAN+rVV10": -9.0, "rev-vdW-DF2": -8.7, "RPBE": -28.5}, "spread_in_decades": 0.3}, {"celsius": 200, "log10_per_second": {"r²SCAN+rVV10": -6.9, "rev-vdW-DF2": -6.7, "RPBE": -22.2}, "spread_in_decades": 0.2}, {"celsius": 300, "log10_per_second": {"r²SCAN+rVV10": -5.5, "rev-vdW-DF2": -5.3, "RPBE": -18.1}, "spread_in_decades": 0.2}, {"celsius": 400, "log10_per_second": {"r²SCAN+rVV10": -4.5, "rev-vdW-DF2": -4.3, "RPBE": -15.2}, "spread_in_decades": 0.2}]}, {"of": "From the adsorbed complex over saddle 2. The molecule can desorb instead, so this doesn't rank gases by how readily they react.", "rates": [{"celsius": 100, "log10_per_second": {"r²SCAN+rVV10": -2.8, "rev-vdW-DF2": -1.9, "RPBE": null}, "spread_in_decades": 0.9}, {"celsius": 200, "log10_per_second": {"r²SCAN+rVV10": 0.2, "rev-vdW-DF2": 1.0, "RPBE": null}, "spread_in_decades": 0.8}, {"celsius": 300, "log10_per_second": {"r²SCAN+rVV10": 2.2, "rev-vdW-DF2": 2.8, "RPBE": null}, "spread_in_decades": 0.6}, {"celsius": 400, "log10_per_second": {"r²SCAN+rVV10": 3.6, "rev-vdW-DF2": 4.1, "RPBE": null}, "spread_in_decades": 0.5}]}, {"of": "Backwards from the path's end over saddle 2. The molecule can desorb instead, so this doesn't rank gases by how readily they react.", "rates": [{"celsius": 100, "log10_per_second": {"r²SCAN+rVV10": -10.2, "rev-vdW-DF2": -9.2, "RPBE": null}, "spread_in_decades": 1.0}, {"celsius": 200, "log10_per_second": {"r²SCAN+rVV10": -5.7, "rev-vdW-DF2": -4.9, "RPBE": null}, "spread_in_decades": 0.8}, {"celsius": 300, "log10_per_second": {"r²SCAN+rVV10": -2.7, "rev-vdW-DF2": -2.0, "RPBE": null}, "spread_in_decades": 0.7}, {"celsius": 400, "log10_per_second": {"r²SCAN+rVV10": -0.6, "rev-vdW-DF2": 0.0, "RPBE": null}, "spread_in_decades": 0.6}]}]}, "notes": ["Where two minima follow each other on the path, the saddle between them wasn't located. They can differ in conformation or in bonding."], "states": {"about": "All of these are r²SCAN+rVV10's, unless a key names another method. An atom's number is its place in the cell, and a bonded neighbour is any atom within about 1.3 times the sum of the covalent radii, which at a saddle can be a mere contact. Energies count from the surface before the step, with any arriving gas far away. An imaginary wavenumber is from DFT's curvature along a direction that the optimiser's model gave, so its size is a lower limit. Stiff vibrations are the harmonic ones above 1300 cm⁻¹, of the atoms around the reacting bonds alone. Where a molecule has no bound empty level, its LUMO is a state of its box. The dipole is the whole cell's, and is positive where its positive end is on top.", "in_order": [{"state": "the surface before the step", "is": "a minimum", "lengths_Å": {"N97–H98": 1.01}, "stiff_vibrations_per_cm": [3510], "bonded_neighbours_Å": {"N97": "H98 1.01, Ti82 2.03, Ti79 2.03, Ti83 2.03", "H98": "N97 1.01"}, "bader_charges_e": {"N97": -1.45, "H98": 0.35}, "work_function_eV": 2.49, "dipole_e_Å": 1.76}, {"state": "the arriving gas", "is": "a molecule of SiCl₄", "lengths_Å": {"Si121–Cl122": 2.02}, "bonded_neighbours_Å": {"Si121": "Cl124 2.02, Cl123 2.02, Cl125 2.02, Cl122 2.02", "Cl122": "Si121 2.02"}, "bader_charges_e": {"Si121": 3.03, "Cl122": -0.76}, "homo_lumo_gap_eV": {"r²SCAN+rVV10": 7.08}}, {"state": "the adsorbed complex", "is": "a minimum off the path, the lowest that was found with the gas whole, which may lie at another site", "energy_eV": -0.4, "lengths_Å": {"Si121–Cl122": 2.02, "Cl125–H98": 2.82, "Cl124–H106": 2.82}, "stiff_vibrations_per_cm": [3524], "bonded_neighbours_Å": {"H98": "N97 1.01", "H106": "N105 1.01", "Si121": "Cl122 2.02, Cl123 2.02, Cl125 2.02, Cl124 2.02", "Cl122": "Si121 2.02", "Cl124": "Si121 2.02", "Cl125": "Si121 2.02"}, "bader_charges_e": {"H98": 0.36, "H106": 0.36, "Si121": 3.03, "Cl122": -0.76, "Cl124": -0.76, "Cl125": -0.76, "sum over the atoms from the gas": -0.01}, "work_function_eV": 2.51, "dipole_e_Å": 1.75}, {"state": "the path's start", "is": "a minimum", "energy_eV": 0.14, "lengths_Å": {"H98–Cl122": 2.58, "Si121–N97": 1.8, "N97–H98": 1.04, "Si121–Cl122": 2.26}, "other_bonds_since_the_reactants": "Ti82–H98 formed, and Ti82–N97 parted"}, {"state": "saddle 1", "is": "a saddle", "energy_eV": 0.23, "lengths_Å": {"H98–Cl122": 2.37, "Si121–N97": 1.77, "N97–H98": 1.04, "Si121–Cl122": 2.7}, "angles_deg": {"N97–H98–Cl122": 134, "Si121–Cl122–H98": 47, "H98–N97–Si121": 90, "Cl122–Si121–N97": 89}, "imaginary_wavenumber_per_cm": 119, "stiff_vibrations_per_cm": [1340, 3125], "bonded_neighbours_Å": {"N97": "H98 1.04, Si121 1.77, Ti79 2.25, Ti83 2.26, Ti82 2.61", "H98": "N97 1.04, Ti82 2.12", "Si121": "N97 1.77, Cl125 2.08, Cl124 2.08, Cl123 2.16, Cl122 2.70", "Cl122": "Si121 2.70"}, "bader_charges_e": {"N97": -1.77, "H98": 0.34, "Si121": 2.96, "Cl122": -0.7}, "work_function_eV": 5.04, "dipole_e_Å": 0.45, "other_bonds_since_the_reactants": "Ti82–H98 formed, and Ti82–N97 parted"}, {"state": "intermediate 1", "is": "a minimum", "energy_eV": -0.25, "lengths_Å": {"H98–Cl122": 3.75, "Si121–N97": 1.73, "N97–H98": 1.05, "Si121–Cl122": 4.18}, "other_bonds_since_the_reactants": "Ti82–H98 formed, and Ti82–N97 parted"}, {"state": "intermediate 2", "is": "a minimum", "energy_eV": -0.21, "lengths_Å": {"H98–Cl122": 3.51, "Si121–N97": 1.73, "N97–H98": 1.04, "Si121–Cl122": 4.13}}, {"state": "saddle 2", "is": "a saddle", "energy_eV": 0.8, "lengths_Å": {"H98–Cl122": 1.59, "Si121–N97": 1.73, "N97–H98": 1.46, "Si121–Cl122": 3.13}, "angles_deg": {"N97–H98–Cl122": 169, "Si121–Cl122–H98": 38, "H98–N97–Si121": 83, "Cl122–Si121–N97": 71}, "imaginary_wavenumber_per_cm": 1157, "bonded_neighbours_Å": {"N97": "Si121 1.73, Ti82 2.26, Ti79 2.26, Ti83 2.36", "H98": "Cl122 1.59", "Si121": "N97 1.73, Cl124 2.07, Cl125 2.07, Cl123 2.13", "Cl122": "H98 1.59"}, "bader_charges_e": {"N97": -1.93, "H98": 0.4, "Si121": 2.99, "Cl122": -0.56}, "work_function_eV": 4.61, "dipole_e_Å": 0.67}, {"state": "the path's end", "is": "a minimum", "energy_eV": -0.88, "lengths_Å": {"H98–Cl122": 1.29, "Si121–N97": 1.66, "N97–H98": 4.46, "Si121–Cl122": 4.69}, "stiff_vibrations_per_cm": [2787], "bonded_neighbours_Å": {"N97": "Si121 1.66, Ti79 2.13, Ti82 2.13, Ti83 2.13", "H98": "Cl122 1.29", "Si121": "N97 1.66, Cl123 2.08, Cl125 2.08, Cl124 2.11", "Cl122": "H98 1.29"}, "bader_charges_e": {"N97": -1.99, "H98": 0.33, "Si121": 3.02, "Cl122": -0.34}, "work_function_eV": 3.86, "dipole_e_Å": 1.06}, {"state": "the surface after the step", "is": "a minimum", "lengths_Å": {"Si121–N97": 1.67}, "bonded_neighbours_Å": {"N97": "Si121 1.67, Ti82 2.12, Ti79 2.13, Ti83 2.13", "Si121": "N97 1.67, Cl125 2.08, Cl124 2.08, Cl123 2.08"}, "bader_charges_e": {"N97": -1.98, "Si121": 3.03}, "work_function_eV": 3.77, "dipole_e_Å": 1.1}, {"state": "the leaving gas", "is": "a molecule of HCl", "lengths_Å": {"H98–Cl122": 1.28}, "stiff_vibrations_per_cm": [2973], "bonded_neighbours_Å": {"H98": "Cl122 1.28", "Cl122": "H98 1.28"}, "bader_charges_e": {"H98": 0.29, "Cl122": -0.29}, "homo_lumo_gap_eV": {"r²SCAN+rVV10": 7.77}}]}, "structures": {"about": "Positions in Å of the reacting groups and the atoms that hold them, with the vacuum along +z. The slab is periodic in its plane, so two bonded atoms may be printed a cell apart. The minima and saddles are r²SCAN+rVV10's.", "the path's start": "Ti79 0.82 7.50 14.32; Ti82 3.51 5.92 14.19; Ti83 3.45 8.98 14.33; N97 2.46 7.54 15.81; H98 2.45 6.50 15.89; Si121 2.48 7.74 17.60; Cl122 3.64 5.86 18.09; Cl123 1.33 9.61 18.02; Cl124 0.79 6.71 18.41; Cl125 4.17 8.80 18.35", "saddle 1": "Ti79 0.83 7.49 14.34; Ti82 3.50 5.89 14.15; Ti83 3.45 8.99 14.34; N97 2.50 7.61 15.85; H98 2.96 6.69 16.03; Si121 2.35 7.88 17.59; Cl122 3.69 5.57 18.00; Cl123 1.30 9.71 18.01; Cl124 0.88 6.75 18.52; Cl125 4.08 8.60 18.51", "saddle 2": "Ti79 0.85 7.47 14.35; Ti82 3.46 5.96 14.35; Ti83 3.46 8.99 14.30; N97 2.56 7.42 15.82; H98 1.97 6.41 16.68; Si121 2.98 8.15 17.33; Cl122 1.43 5.47 17.85; Cl123 4.00 9.92 17.92; Cl124 1.25 8.63 18.38; Cl125 4.26 6.89 18.38", "the path's end": "Ti79 0.85 7.47 14.30; Ti82 3.45 5.96 14.30; Ti83 3.45 8.97 14.30; N97 2.59 7.47 15.53; H98 0.37 5.19 18.65; Si121 2.60 7.47 17.19; Cl122 -0.14 4.01 18.76; Cl123 3.51 9.07 18.16; Cl124 0.73 7.49 18.16; Cl125 3.48 5.86 18.16"}, "notes_on_the_results": {"doubts": ["The path's start lies 0.54 eV above the adsorbed complex. No path up to it was converged, so a higher saddle may lie there. Or a much easier way may start from that complex."]}, "run_times": ["search for the step's paths with the learned potential PET-MAD and D3(BJ) (125 atoms): 8,275 s on 16 vCPUs (AMD EPYC).", "first guesses at the step's saddles with the learned potential PET-MAD and D3(BJ) (125 atoms): 501 s on 16 vCPUs (AMD EPYC).", "searches for saddles and their ends with a learned potential, and not DFT, 3 runs (125 atoms): 22 to 340 s each on one shared H100.", "turning groups about their bonds, with no energies: 3 s on 4 vCPUs (Intel Xeon).", "relaxations with a learned potential, and not DFT, 2 runs (123 to 125 atoms): 15 to 24 s each on one shared H100.", "checks of the proposed structures with the learned potential PET-MAD and D3(BJ), 2 runs (125 atoms): 39 to 208 s each on 8 vCPUs (AMD EPYC).", "r²SCAN+rVV10 relaxation in our DFT code, with the learned potential PET-MAD choosing the steps, 8 runs (120 to 125 atoms): 115 to 377 s each on 16 vCPUs (AMD EPYC, Intel Xeon).", "r²SCAN+rVV10 single point in our DFT code, with a search for lower electronic states, 14 runs (120 to 125 atoms): 639 to 2,188 s each on 16 vCPUs (AMD EPYC, Intel Xeon).", "r²SCAN+rVV10 relaxation of a molecule in our DFT code, with the learned potential PET-MAD choosing the steps, 2 runs (2 to 5 atoms): 17 to 21 s each on 8 vCPUs (AMD EPYC, Intel Xeon).", "r²SCAN+rVV10 single point of a molecule in our DFT code, with a search for lower electronic states, 2 runs (2 to 5 atoms): 19 to 23 s each on 8 vCPUs (AMD EPYC, Intel Xeon).", "r²SCAN+rVV10 search for saddles and their ends in our DFT code, with the learned potential PET-MAD choosing the steps (125 atoms): 2,958 s on 16 vCPUs (AMD EPYC).", "search for the lowest product with the learned potential PET-MAD and D3(BJ) (125 atoms): 417 s on 16 vCPUs (AMD EPYC).", "rev-vdW-DF2 single point in our DFT code, with a search for lower electronic states, 2 runs (120 to 123 atoms): 443 to 655 s each on 16 vCPUs (AMD EPYC, Intel Xeon).", "RPBE single point in our DFT code, with a search for lower electronic states, 2 runs (120 to 123 atoms): 341 to 698 s each on 16 vCPUs (AMD EPYC, Intel Xeon).", "rev-vdW-DF2 single point of a molecule in our DFT code, with a search for lower electronic states, 2 runs (2 to 5 atoms): 16 to 28 s each on 8 vCPUs (AMD EPYC, Intel Xeon).", "RPBE single point of a molecule in our DFT code, with a search for lower electronic states, 2 runs (2 to 5 atoms): 6 to 9 s each on 8 vCPUs (AMD EPYC, AMD EPYC 9755).", "rev-vdW-DF2 single points on 5 structures in our DFT code, with a search for lower electronic states (125 atoms): 1,803 s on 16 vCPUs (AMD EPYC).", "RPBE single points on 5 structures in our DFT code, with a search for lower electronic states (125 atoms): 2,086 s on 16 vCPUs (Intel Xeon).", "r²SCAN+rVV10 force constants by finite differences in our DFT code, 6 runs (120 to 125 atoms): 1,318 to 7,406 s each on 16 vCPUs (AMD EPYC, Intel Xeon).", "r²SCAN+rVV10 force constants by finite differences in our DFT code, 2 runs (2 to 5 atoms): 56 to 69 s each on 8 vCPUs (AMD EPYC, Intel Xeon)."]}